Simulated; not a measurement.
{"series": "CH3CH2CHC* → CH2CH2CHC* + H*, on the clean faces of conductors", "what_changes": "the face", "about": "These values are gathered from the members' own records, and the series may have further members that aren't given here. A pair of members is compared in the methods that have both. The methods disagree on it if two put it in opposite orders, each by more than any stated margin, and it's otherwise too close to tell if one is within that margin. Signs are counted likewise. A percentage is null where the mean size is within the margin. Agreement between methods doesn't show that they're right.", "quantities": [{"quantity": "the reaction's energy, in eV", "methods_and_checks": ["Plane-wave PAW DFT. rev-vdW-DF2 made the structures and vibrations, from starts that learned potentials proposed, and r²SCAN+rVV10, optB88-vdW and RPBE are single points on those structures. optB88-vdW is close kin to rev-vdW-DF2, so their agreement shows little, and RPBE has no dispersion, so it binds large fragments too weakly. A star marks what is adsorbed. Each fragment is alone in its cell on a clean face, where a film that grows is crowded and rough. Energies are electronic, with no zero-point energy unless they say so. Against 9 binding energies of H, O and small molecules on Ru, Rh and Ir, derived from measurements, the mean absolute error was 0.33 eV (29% of the mean size) in rev-vdW-DF2, 0.49 (43%) in r²SCAN+rVV10, 0.33 (29%) in optB88-vdW and 0.29 (25%) in RPBE. In rev-vdW-DF2, all of them were too strong. RPBE's error is mostly that of NH₃ and two alkanes, which it binds too weakly or not at all. In rev-vdW-DF2, 7 differences between them of over 0.2 eV (0.61 on average) were 25% off, and 100% had the right sign. So rev-vdW-DF2 missed our pass mark (0.2 eV and 25%, with differences under 50% off and 85% right in sign). Trends between faces are barely tested. No measured case had a halogen, a precursor or a large ligand, or was on Mo or a compound."], "members": [{"member": "Ir(211)", "rev-vdW-DF2": -0.4, "r²SCAN+rVV10": -0.54, "optB88-vdW": -0.27, "RPBE": -0.01}, {"member": "Rh(211)", "rev-vdW-DF2": -0.09, "r²SCAN+rVV10": -0.17, "optB88-vdW": -0.03, "RPBE": 0.16}, {"member": "Ru(0001)", "rev-vdW-DF2": -0.15, "r²SCAN+rVV10": -0.23, "optB88-vdW": 0.0, "RPBE": 0.21}], "agreement": {"margin": 0.05, "all methods but RPBE": {"on_each_member's_sign": {"agree": 1, "disagree": 0, "too_close_to_tell": 2}, "on_each_pair's_order": {"agree": 2, "disagree": 0, "too_close_to_tell": 1}}, "all methods": {"on_each_member's_sign": {"agree": 0, "disagree": 2, "too_close_to_tell": 1}, "on_each_pair's_order": {"agree": 2, "disagree": 0, "too_close_to_tell": 1}}, "r²SCAN+rVV10 against rev-vdW-DF2": {"on_each_member's_sign": {"agree": 3, "disagree": 0}, "on_each_pair's_order": {"agree": 3, "disagree": 0}, "mean_difference": -0.1, "mean_absolute_difference_as_percent_of_the_mean_size": 46.9, "mean_absolute_difference_in_changes_between_members_as_percent_of_their_mean_size": 19.4}, "optB88-vdW against rev-vdW-DF2": {"on_each_member's_sign": {"agree": 1, "disagree": 0, "too_close_to_tell": 2}, "on_each_pair's_order": {"agree": 2, "disagree": 0, "too_close_to_tell": 1}, "mean_difference": 0.113, "mean_absolute_difference_as_percent_of_the_mean_size": 53.1, "mean_absolute_difference_in_changes_between_members_as_percent_of_their_mean_size": 29.0}, "RPBE against rev-vdW-DF2": {"on_each_member's_sign": {"agree": 0, "disagree": 2, "too_close_to_tell": 1}, "on_each_pair's_order": {"agree": 2, "disagree": 0, "too_close_to_tell": 1}, "mean_difference": 0.333, "mean_absolute_difference_as_percent_of_the_mean_size": 156.2, "mean_absolute_difference_in_changes_between_members_as_percent_of_their_mean_size": 45.2}}}, {"quantity": "the barrier, as the rise from the reactants to the highest of them, the top and the products, in eV", "methods_and_checks": ["Plane-wave PAW DFT. rev-vdW-DF2 made the structures and vibrations, from starts that learned potentials proposed, and r²SCAN+rVV10, optB88-vdW and RPBE are single points on those structures. optB88-vdW is close kin to rev-vdW-DF2, so their agreement shows little, and RPBE has no dispersion, so it binds large fragments too weakly. A star marks what is adsorbed. Each fragment is alone in its cell on a clean face, where a film that grows is crowded and rough. Energies are electronic, with no zero-point energy unless they say so. Against 15 barriers of small molecules on Ru, Rh, Ir and NiAl, derived from measurements (three are those of functionals that match molecular beams, one of them RPBE), the mean absolute error was 0.41 eV (46% of the mean size) in rev-vdW-DF2, 0.50 (55%) in r²SCAN+rVV10, 0.35 (39%) in optB88-vdW and 0.16 (18%) in RPBE. On average rev-vdW-DF2 put the 7 from the gas 0.56 eV (77%) too low, the 5 splittings on the surface 0.29 eV (31%) too low and the 3 recombinations 0.28 eV (22%) too high. In rev-vdW-DF2, 29 differences between them of over 0.2 eV (0.87 on average) were 58% off, and 86% had the right sign. So rev-vdW-DF2 missed our pass mark (0.2 eV and 25%, with differences under 50% off and 85% right in sign). RPBE met it. Trends between faces are barely tested. No measured case had a halogen, a precursor or a large ligand, or was on Mo or a silicide."], "members": [{"member": "Ir(211)", "rev-vdW-DF2": 0.38, "r²SCAN+rVV10": 0.33, "optB88-vdW": 0.49, "RPBE": 0.55}, {"member": "Rh(211)", "rev-vdW-DF2": 0.56, "r²SCAN+rVV10": 0.55, "optB88-vdW": 0.65, "RPBE": 0.75}, {"member": "Ru(0001)", "rev-vdW-DF2": 0.64, "r²SCAN+rVV10": 0.64, "optB88-vdW": 0.75, "RPBE": 0.89}], "agreement": {"margin": 0.05, "all methods but RPBE": {"on_each_member's_sign": {"agree": 3, "disagree": 0}, "on_each_pair's_order": {"agree": 3, "disagree": 0}}, "all methods": {"on_each_member's_sign": {"agree": 3, "disagree": 0}, "on_each_pair's_order": {"agree": 3, "disagree": 0}}, "r²SCAN+rVV10 against rev-vdW-DF2": {"on_each_member's_sign": {"agree": 3, "disagree": 0}, "on_each_pair's_order": {"agree": 3, "disagree": 0}, "mean_difference": -0.02, "mean_absolute_difference_as_percent_of_the_mean_size": 3.8, "mean_absolute_difference_in_changes_between_members_as_percent_of_their_mean_size": 19.2}, "optB88-vdW against rev-vdW-DF2": {"on_each_member's_sign": {"agree": 3, "disagree": 0}, "on_each_pair's_order": {"agree": 3, "disagree": 0}, "mean_difference": 0.103, "mean_absolute_difference_as_percent_of_the_mean_size": 19.6, "mean_absolute_difference_in_changes_between_members_as_percent_of_their_mean_size": 7.7}, "RPBE against rev-vdW-DF2": {"on_each_member's_sign": {"agree": 3, "disagree": 0}, "on_each_pair's_order": {"agree": 3, "disagree": 0}, "mean_difference": 0.203, "mean_absolute_difference_as_percent_of_the_mean_size": 38.6, "mean_absolute_difference_in_changes_between_members_as_percent_of_their_mean_size": 30.8}}}]}